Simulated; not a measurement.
{"formula": "TaCoIrZn", "space_group": "F-43m", "property": "optical response and colour of a metal", "method": {"name": "r²SCAN", "program": "dft", "known_error": "In our tests on 21 metals, its reflectance near 633 nm missed the measured one by 4 percentage points in the median, but by 19 to 28 in copper, TiN and AuAl₂, and in an earlier test by 38 in VN."}, "notes": ["The spectrum is that of independent particles, without local fields or spin–orbit coupling. The free electrons' damping isn't calculated, but taken as 0.1 eV. The transitions between bands are smeared by 0.1 eV, and their lifetimes, which would smooth peaks and dips, are left out.", "A reflectance is a flat surface's at normal incidence, and the colour is that of its mirror reflection in daylight. They and ε are means over polarisations. The film is free-standing and has that mean ε, and the sunlight is AM1.5G. The sphere is far smaller than the wavelength, and a value for a range is a mean over photon energy.", "These are the figures of the magnetic order that is given, and can change much with that order. The plasma energy and colour can be far off if the moments are false. Its magnetic order, with its orbitals, has less symmetry than the structure, and so adds to any difference between polarisations. Domains, or warmth, would average that part out.", "The lowest plasmon is taken as the first energy at which ε₁ rises through zero with an ε₂ under 2, or under 5 if that zero is sharp. The strongest peak of energy loss can lie far higher. Over 8 eV ε₁ often grazes zero, so the plasmon can be many eV wide, and another zero could have counted. Its energy hasn't been tested against measurement.", "The remaining notes are on the crystal's structure and ground state.", "r²SCAN can give a metal moments that are too large, or that the real one lacks, and can choose the wrong order."], "caution": "The crystal's structure or ground state is in some doubt; see the notes after the results.", "values": {"unscreened_plasma_energy_of_free_electrons_eV": 3.0, "lowest_plasmon_eV": 16.21, "interband_onset_eV": null, "reflectance_percent": {"450 nm": 50, "550 nm": 49, "633 nm": 48, "650 nm": 48}, "permittivity_at_633_nm": {"ε1": 16, "ε2": 18}, "interband_ε2": {"0.5 eV": 36, "0.75 eV": 29, "1 eV": 17, "1.25 eV": 12, "1.5 eV": 17, "2 eV": 18, "3 eV": 21, "5 eV": 11}, "colour_CIELAB": {"L*": 75, "a*": -1, "b*": -1, "C*": 1}, "sunlight_absorbed_by_an_opaque_piece_percent": 51, "daylight_through_a_10_nm_film_percent": 20, "width_of_hyperbolic_range_eV": null, "absorption_of_a_small_sphere_in_water_um2_per_um3": {"400 to 700 nm": 7.6, "700 to 1350 nm": 4.2}, "mean_interband_ε2_from_800_to_2500_nm": 21}, "structure": {"cell": {"a": 6.087}, "sites": [["Ta", "4a", 0, 0, 0], ["Co", "4c", 0.25, 0.25, 0.25], ["Ir", "4d", 0.75, 0.75, 0.75], ["Zn", "4b", 0.5, 0.5, 0.5]], "relaxed_in": "r²SCAN", "starting_structure": "a calculated one from the Open Quantum Materials Database"}, "ground_state": {"method": "r²SCAN", "program": "dft", "energy_above_hull_meV_per_atom": 0, "magnetic_order": "antiferromagnetic"}, "notes_on_the_results": {"notes": ["The free electrons' plasma energy is 3.00 eV (3.0 along a, 3.0 along b and 2.9 along c). The mean ε₁ first rises through zero at 0.55 eV, but with an ε₂ of 40 that is too damped to count as a plasmon. The lowest zero that is sharp, or has little loss, is the plasmon at 16.21 eV.", "Up to 8 eV, the mean ε₂ of the transitions between bands has a local peak of 28 at 3.5 eV. It is already over 1 at 0.3 eV, the lowest energy that is looked at, so no onset is given. A clear window, in which it stays under 1 just above the plasmon, is looked for only where the plasmon lies under 5 eV.", "Between 0.5 and 5 eV, a small sphere of it in water absorbs with its most prominent peak at 1.04 eV, where its cross-section for each volume is 5.5 μm² per μm³ and ε is 4.2 + 16i for the polarisation that absorbs most. By 5 eV that cross-section has risen further, to 48. The sphere's plasmon needs ε₁ near −3.5 and a small ε₂.", "From 0.48 eV to 0.59 eV, ε₁ is negative for one polarisation and positive for another, and that is the widest of several such stretches. But to count as hyperbolic it has to be larger in size than ε₂ in both, and no such range is 0.05 eV wide. Within that stretch it comes nearest at 0.53 eV, where ε is −2.3 + 42i along a and 2.2 + 40i along c.", "The order of its spins splits polarisations that the structure makes alike, so its contrast between polarisations and any hyperbolic range may owe something to that order, and aren't given as values.", "The remaining notes are on the crystal's structure and ground state.", "In its magnetic order, a distortion strains the crystal by up to 0.3%, which is averaged out in the structure that is given."]}, "run_times": {"this_property": ["r²SCAN single point with independent-particle optics (8 atoms, 768 k-points, 384-point k-mesh for the optics, 126 bands, k·p interpolation between the k-points, spin-polarised): 2.8 min on 4 vCPUs (AMD EPYC)."]}}